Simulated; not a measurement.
{"film": "amorphous Ga–Zn oxide (Ga:Zn = 2:1)", "defect": "one added H", "method": "Plane-wave PAW DFT in VASP 6.6.1, with the potentials In_d, Ga_d_GW, Zn, O and H, at 450 eV, in a periodic amorphous cell of about 72 metal atoms, made self-consistent at the one k-point (¼, ¼, ¼). Each run begins with a rough one in PBEsol, which in a charged cell gives a BRMIX warning, as it starts from neutral atoms. Every run is a single point at a structure that r²SCAN relaxed in our DFT code, in a cell that a learned potential had quenched. A defect's structure is a minimum from a search about one site. It needn't be the lowest there, nor its charge the stable one. The cell has one defect for about 100 O, and a uniform background cancels any charge. Its O are matched to the perfect film's by the least movement, which also names any vacant site, and a distance from the defect is from the nearest of that site and its H. r²SCAN and LAK are meta-GGAs, and HSE06 is a screened hybrid. A quadrupole coupling, as NMR sees it, is C_Q = eQV_zz/h, where V_zz is the largest principal value in size of the electric field gradient at the nucleus, with the atoms at rest and no spin. η is that tensor's asymmetry, from 0 to 1, and near 1 the sign of C_Q means little. Q is 2.85783 for ²H, −25.58 for ¹⁷O, 772 for ¹¹⁵In, 107 for ⁷¹Ga and 122 for ⁶⁷Zn, in mb (Pyykkö, Mol. Phys. 116, 1328, 2018), the last good to 8%. The cores are frozen, so their polarisation is left out. The atoms described are any H, any hydroxyl's O, the nearest metal to any H on metal and, where electrons are trapped, the nearby metal or pair of metals whose spheres gain most s electrons in r²SCAN. Beside an H, those must also match the metals that hold the electrons in our DFT code. If that leaves no O or no metal, the most changed one is added, which is that within 4 Å whose 1s level the defect moves most, up or down. In, Ga and Zn count as bonded to O within 2.65, 2.35 and 2.5 Å, and to H within 2.45, 2.2 and 2.25, and H to O within 1.3.", "film's_making": "The film is modelled by 8 cubic, periodic and stoichiometric cells of 168 atoms, with no surface and no hydrogen of their own. A learned potential cooled each from a melt, at 10 K/ps from 1,900 to 700 K, at no pressure. r²SCAN relaxed the cells to zero pressure, though a cube keeps a shear stress of about 1 GPa, and aged them: it put a vacancy (neutral, and +2) or a proton at each O, or a hydride beside each metal atom, relaxed, undid that and relaxed again, and kept any form that was over 0.04 eV lower with no O–O or metal–metal bond. A wider search can still find lower ones. A sputtered or ALD film isn't made so, and its structure may differ.", "known_errors": "Against PySCF's r²SCAN with all electrons in 11 small molecules, the gradients at In, Ga and Zn were on average 10 to 12% too small with the usual potentials, and 2 to 4% with semicore ones, which free the next s and p shells. With either they were about 4% too small at O, and 3% too large at H. In four cells of amorphous InGaZnO₄, semicore potentials raised In's by 10%, Ga's by 9% and Zn's by 4%. No value here is corrected for that. In five defects' cells with the usual potentials, a cutoff of 600 eV or four k-points moved an element's in r²SCAN by under 1% on average. No larger cell was tried, and no second code has repeated a film.", "lab_check": "Against seven measured couplings of Zn, Ga and O in crystalline oxides and hydroxides, r²SCAN's median miss was 20%, which misses our bar of 15%, LAK's 20% and HSE06's 18%. r²SCAN's were 20 to 26% too small at three Ga, 43% at the one Zn, and up to 17% too large at three O. With semicore potentials, which we tried afterwards, its median miss was 18%. We found none at In or H, or in a film.", "series": "Quadrupole couplings: added H atoms in amorphous Ga–Zn oxide (Ga:Zn = 2:1)", "cell": {"name": "cell 6, site 108", "atoms_with_no_defect": "Ga48 Zn24 O96", "side_Å": 12.84, "film's_density_g/cm³": 5.08}, "charge": "+1", "hydrogen_is": "a hydroxyl", "atoms_within_4_Å_of_the_defect_or_described_below,_by_their_numbers_in_this_cell,_xyz_in_Å": "H 168: 0.00 0.00 0.00; O 108: -0.40 0.76 -0.47; O 156: 0.14 -1.58 1.17; Ga 9: 0.79 2.22 -0.49; Zn 56: -0.74 0.01 -2.32; Ga 34: -1.26 -0.83 2.14; O 125: 0.88 -1.07 -2.35; O 139: 2.33 1.30 -0.96; O 147: -2.66 0.17 1.31; Ga 14: 0.22 -3.13 0.18; O 167: -2.65 -0.36 -1.88; Ga 12: 2.47 -0.15 -2.15; Ga 13: -3.25 0.64 -0.43; O 149: -0.88 -3.05 -1.30; O 140: -0.67 0.38 3.38; O 92: 3.01 -1.42 1.28; Zn 54: 1.69 -1.89 2.51; O 152: 0.82 3.37 0.88; O 105: -0.19 3.11 -1.86; Zn 58: -2.62 -2.43 -1.64; Ga 17: 0.48 -2.88 -2.64", "nuclei": [{"nucleus": "²H of atom 168", "is": "a hydroxyl's H", "neighbours_(and_how_many_O_each_metal_has)": "nearest O at 0.980 and 1.97 Å; its O has Ga at 1.88 Å (4 O), Zn at 2.02 Å (4 O)", "C_Q_MHz": {"r²SCAN": 0.249, "LAK": 0.249, "HSE06": 0.251}, "η": {"r²SCAN": 0.04, "LAK": 0.04, "HSE06": 0.04}}, {"nucleus": "¹⁷O of atom 108", "is": "a hydroxyl's O", "neighbours_(and_how_many_O_each_metal_has)": "Ga at 1.88 Å (4 O), Zn at 2.02 Å (4 O); H at 0.980 Å", "from_the_defect_Å": 0.98, "in_the_perfect_film": "Ga at 1.83 Å (4 O), Zn at 1.93 Å (4 O), Ga at 2.10 Å (5 O)", "moved_from_there_Å": 0.51, "in_the_perfect_film_in_r²SCAN": {"C_Q_MHz": 5.01, "η": 0.74}, "C_Q_MHz": {"r²SCAN": -5.81, "LAK": -5.99, "HSE06": -5.89}, "η": {"r²SCAN": 0.88, "LAK": 0.81, "HSE06": 0.89}}, {"nucleus": "⁶⁷Zn of atom 56", "is": "the most changed metal within 4 Å", "neighbours": "O at 1.95, 1.99, 2.01 and 2.02 Å; nearest metal Zn at 2.94 Å", "from_the_defect_Å": 2.43, "in_the_perfect_film": "O at 1.93, 1.95, 2.01 and 2.05 Å; nearest metal Ga at 2.93 Å", "moved_from_there_Å": 0.04, "in_the_perfect_film_in_r²SCAN": {"C_Q_MHz": 31.9, "η": 0.2}, "C_Q_MHz": {"r²SCAN": 34.8, "LAK": 35.5, "HSE06": 34.8}, "η": {"r²SCAN": 0.27, "LAK": 0.27, "HSE06": 0.29}}], "other_atoms_within_4_Å": {"columns": "the atom (and its neighbours), its distance from the defect in Å, C_Q in MHz in the perfect film in r²SCAN, the same here in r²SCAN, LAK and HSE06, and η here in r²SCAN", "rows": ["O 156 (Ga2Zn) 1.97 5.37 -4.71 -4.46 -4.90 0.72", "Ga 9 (4 O) 2.41 -20.6 -22.2 -22.2 -23.3 0.72", "Ga 34 (4 O) 2.62 12.0 -13.0 -13.0 -13.5 0.88", "O 125 (Ga2Zn) 2.72 5.43 5.35 5.02 5.56 0.45", "O 139 (Ga3) 2.83 5.99 5.80 5.39 6.00 0.50", "O 147 (Ga3) 2.97 6.67 6.91 6.47 7.11 0.31", "Ga 14 (4 O) 3.14 -16.0 -13.5 -13.5 -14.0 0.93", "O 167 (GaZn3) 3.27 -3.21 -3.45 -3.23 -3.63 0.34", "Ga 12 (4 O) 3.28 -6.8 -8.7 -8.7 -9.1 0.51", "Ga 13 (4 O, was 5 O) 3.34 -6.6 -6.4 -6.5 -6.6 0.91", "O 149 (Ga2Zn) 3.43 5.44 5.29 5.00 5.45 0.11", "O 140 (Ga2Zn) 3.47 4.98 4.92 4.56 5.11 0.84", "O 92 (Zn3) 3.56 3.96 4.33 3.96 4.52 0.35", "Zn 54 (4 O) 3.57 -22.4 -28.1 -28.2 -29.4 0.26", "O 152 (GaZn2) 3.58 5.34 5.37 4.97 5.52 0.59", "O 105 (Ga3) 3.63 5.93 5.50 5.08 5.76 0.36", "Zn 58 (4 O) 3.93 -23.1 -25.3 -25.5 -26.5 0.27", "Ga 17 (5 O, was 4 O) 3.94 -18.8 -18.4 -18.5 -19.1 0.64"]}, "run_times": ["r²SCAN ground state, with core levels and field gradients, in VASP, 2 runs (168 to 169 atoms): 411 to 427 s each on 16 vCPUs (AMD EPYC, Intel Xeon).", "LAK ground state, with core levels and field gradients, in VASP (169 atoms): 640 s on 16 vCPUs (AMD EPYC).", "HSE06 ground state, with core levels and field gradients, in VASP (169 atoms): 3,151 s on 16 vCPUs (AMD EPYC)."]}